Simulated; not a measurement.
{"formula": "ReB4", "space_group": "P6_3/mmc", "property": "the bulk modulus, at the volume where the RPA's energy is least", "method": {"name": "the RPA on the bulk modulus, starting from the crystal as relaxed in r²SCAN", "program": "VASP 6.6.1; our DFT code", "by_quantity": ["bulk modulus: RPA; Reuss's bound; only a stand-in for this quantity"], "in_general": "Exact exchange plus correlation in the random-phase approximation (RPA), on r²SCAN's orbitals (usually PBEsol's with Na), at five volumes, without vibrations. The ground state's method gives the curve's shape. Against measurements listed by Goldzak et al. (2022) and Levämäki et al. (2014), it missed on average by 2% for seven simple insulators, 4% for ten nonmagnetic transition metals and 7% for five soft metals. r²SCAN missed by 3, 8 and 6%. VASP gives the exchange and correlation energies, or our DFT code for a soft metal, and the other repeats them only in a separate check. Our own scripts choose the cells, combine and extrapolate the runs, and fit the curve.", "caveats": ["VASP freezes the 4f shell of Re, which can tilt the RPA's energy with the volume. In our tests at two volumes 15% apart, VASP favoured the smaller more than a second program, our DFT code, did, by 25 meV per atom in HfO₂, 11 in KTaO₃ and 15 in WO₃.", "The error allows for that.", "The error is judged from the energies' scatter and their changes with the settings, and from the error of the volume, on which a modulus depends steeply. It leaves out the RPA's own error."]}, "notes": ["VASP calculated the energy by the RPA, with exact exchange, on r²SCAN's orbitals, at 6.56, 7.25, 8.01, 8.85 and 9.78 Å³ per atom. The cell's shape changes as it does under a slight pressure in r²SCAN. At each volume, r²SCAN relaxed the atoms.", "VASP freezes the 4f shell of Re, which can tilt the RPA's energy with the volume. In our tests at two volumes 15% apart, VASP favoured the smaller more than a second program, our DFT code, did, by 25 meV per atom in HfO₂, 11 in KTaO₃ and 15 in WO₃. The error allows for that.", "The error is judged from the energies' scatter and their changes with the settings, and from the error of the volume, on which a modulus depends steeply. It leaves out the RPA's own error. The calculations went as far as 72 k-points, with reduced cutoffs on the finest mesh."], "structure": {"cell": {"a": 2.929, "c": 10.779}, "sites": [["Re", "2c", "1/3", "2/3", 0.25], ["B", "4f", "1/3", "2/3", 0.0418], ["B", "4f", "1/3", "2/3", 0.6155]], "relaxed_in": "r²SCAN", "starting_structure": "a guess, made by putting its elements into the structure of WB4 from the Open Quantum Materials Database"}, "values": {"bulk_modulus_by_the_RPA_in_GPa": "315 (Reuss's bound; only a stand-in for this quantity)"}, "notes_on_the_results": {"notes": ["Bulk modulus by the RPA: 315 ± 21 GPa, at zero pressure and without vibrations. That is at 7.99 Å³ per atom, where its energy is least.", "From the same cells r²SCAN gives 310 GPa, at its own 8.01 Å³ per atom. The two methods' own moduli differ by no more than the error, so this doesn't settle which is the larger.", "Both methods' values here are for a cell whose shape is free, which is Reuss's bound. This crystal yields unevenly, so in r²SCAN Hill's mean, which a ground state's stiffness gives, is about 3% higher. That difference comes from the definition, and not from the method.", "At those volumes the RPA's energy lies 350, 73, 0, 76 and 276 meV per atom above the lowest of them, and r²SCAN's figures are 354, 83, 0, 73 and 271.", "r²SCAN's curve is scaled and tilted to fit the RPA's energies, which scatter about it by 4.4 meV per atom. The symmetry is kept, so nothing here tests whether the crystal is stable."], "on_the_method": {"uncertainty_of_the_calculation": {"bulk modulus": "20 GPa"}}}, "run_times": {"this_calculation": ["Our DFT code, r²SCAN relaxation in a fixed cell, 7 runs (10 atoms, 1,445 k-points): from 6 s to 10 s (both of those: 3 steps) on 16 vCPUs, summing to 56 s."]}}